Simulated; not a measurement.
{"formula": "CsCu3O2", "space_group": "P-3m1", "property": "Seebeck coefficient against doping and temperature", "of": {"carriers": "electrons"}, "method": {"name": "Boltzmann equation at a constant relaxation time, on HSE06's bands with spin–orbit coupling, as our own script fitted them to its levels and r²SCAN's", "program": "The DFT code and BoltzTraP2 26.3.1", "known_error": "In our only tests with gaps over 1 eV in r²SCAN, on three oxides and TiCoSb, whose gaps reach 2.2 eV, it fell short of all 14 measured coefficients, typically by a third."}, "notes": ["BoltzTraP2 interpolated the bands from 184 k-points that symmetry leaves distinct, and misses further points near the edges by about 1 meV.", "Each mass is that of one parabolic band with as many electrons and the same conductivity or Seebeck coefficient.", "The values without an axis are for grains of all orientations side by side.", "While one sign of carrier conducts, the coefficient depends on how the relaxation time changes with energy, and not on its length. The second set of values has scattering in proportion to the density of states, which in doped crystals missed measurements by more, nearly always falling short, and sometimes had the wrong sign.", "Doping only moves the Fermi level in the static crystal's bands, which is crude at 10²¹ per cm³. Phonon drag and polarons are left out, and whether the crystal can be so doped or so heated isn't calculated.", "The remaining notes are on the crystal's structure and ground state.", "r²SCAN puts Cu's and Ag's filled d levels too high, so such a compound's gap is typically 0.8 to 1.5 eV too narrow, and can close."], "structure": {"cell": {"a": 5.106, "c": 5.59}, "sites": [["Cs", "1a", 0, 0, 0], ["Cu", "3f", 0.5, 0, 0.5], ["O", "2d", "1/3", "2/3", 0.3047]], "relaxed_in": "r²SCAN", "starting_structure": "a measured one from the Crystallography Open Database"}, "values": {"net_doping_per_cm3": [1e+18, 1e+19, 1e+20, 1e+21], "seebeck_coefficient_microvolt_per_K": {"300 K": [-537, -341, -167, -62], "600 K": [-654, -456, -266, -111], "900 K": [-715, -517, -322, -144]}, "seebeck_coefficient_with_scattering_by_density_of_states_microvolt_per_K": {"300 K": [-466, -271, -96, -33], "600 K": [-569, -372, -184, -62], "900 K": [-636, -438, -246, -94]}, "seebeck_coefficient_by_axis_microvolt_per_K": {"a": {"300 K": [-537, -342, -168, -63], "600 K": [-656, -459, -269, -110], "900 K": [-715, -517, -322, -141]}, "c": {"300 K": [-536, -340, -163, -58], "600 K": [-648, -451, -260, -112], "900 K": [-716, -518, -324, -154]}}, "conductivity_over_relaxation_time_1e18_per_ohm_m_s": {"300 K": [0.051, 0.5, 4.8, 38], "600 K": [0.044, 0.43, 4.2, 36], "900 K": [0.038, 0.38, 3.8, 33]}, "conductivity_over_relaxation_time_by_axis_1e18_per_ohm_m_s": {"a": {"300 K": [0.054, 0.54, 5.1, 42], "600 K": [0.047, 0.47, 4.6, 40], "900 K": [0.042, 0.42, 4.1, 37]}, "c": {"300 K": [0.043, 0.43, 4.1, 29], "600 K": [0.036, 0.36, 3.5, 28], "900 K": [0.031, 0.31, 3.1, 27]}}, "fermi_level_above_the_conduction_band_bottom_eV": {"300 K": [-0.1, -0.03, 0.04, 0.19], "600 K": [-0.25, -0.14, -0.01, 0.17], "900 K": [-0.44, -0.27, -0.08, 0.15]}, "conductivity_mass_in_electron_masses": {"300 K": [0.56, 0.56, 0.59, 0.75], "600 K": [0.65, 0.65, 0.67, 0.78], "900 K": [0.73, 0.73, 0.75, 0.84]}, "seebeck_mass_in_electron_masses": {"300 K": [1.4, 1.4, 1.5, 2.1], "600 K": [1.7, 1.7, 1.8, 2.0], "900 K": [1.9, 1.9, 1.9, 1.9]}, "highest_power_factor_over_relaxation_time_1e10_W_per_m_K2_s": {"300 K": 16, "600 K": 45, "900 K": 70}, "doping_at_that_power_factor_per_cm3": {"300 K": 4e+20, "600 K": 7e+20, "900 K": 8e+20}, "seebeck_coefficient_at_that_power_factor_microvolt_per_K": {"300 K": -93, "600 K": -136, "900 K": -158}, "with_a_coefficient_of_at_least_100_microvolt_per_K": {"highest_power_factor_over_relaxation_time_1e10_W_per_m_K2_s": {"300 K": 16}, "doping_at_that_power_factor_per_cm3": {"300 K": 4e+20}, "seebeck_coefficient_at_that_power_factor_microvolt_per_K": {"300 K": -101}}, "gap_of_these_bands_eV": 2.75}, "ground_state": {"method": "r²SCAN", "program": "dft", "energy_above_hull_meV_per_atom": 0, "magnetic_order": "none"}, "notes_on_the_results": {"notes": ["The bands are r²SCAN's, corrected by a fit to HSE06's own levels at 46 k-points. Near the edges the fit misses a point that is left out of it by about 4 meV, on average.", "The bands have a gap of 2.75 eV, against a gap of 1.72 eV in r²SCAN with spin–orbit coupling.", "Within 0.3 eV of their bottom, the conduction bands have minima at M (3 valleys) and at a point near k = (0, 0, 0.18) (2 valleys, 0.09 eV higher). Here k is in the reciprocal axes of the conventional cell. Valleys with a barrier of under 15 meV between them count as one.", "The highest power factor is sought among the dopings of 10¹⁷ to 10²¹ per cm³ that give the coefficient the carriers' own sign, and leave the Fermi level within 0.5 eV of the gap. At 300 K its coefficient is under 100 μV/K in size, so the carriers' own conduction of heat would leave a poor thermoelectric."]}, "run_times": {"this_property": ["r²SCAN+SOC single point with band energies, 2 runs (6 atoms, 100 k-points): 10 s (bands at 55 k-points) and 17 s (bands at 116 k-points) on 16 vCPUs (Intel Xeon).", "r²SCAN+SOC single point with band energies, 3 runs (6 atoms, 100 k-points): from 16 s (bands at 12 k-points) to 24 s (bands at 34 k-points) on 4 vCPUs (Intel Xeon), summing to 59 s.", "Gaussian-process model of a hybrid's correction to the bands, 3 runs: 1 s each on 4 vCPUs (AMD EPYC), summing to 3 s.", "HSE06+SOC single point with band energies, 2 runs (6 atoms, 48 k-points, light settings): 97 s (bands at 19 k-points) and 2.1 min (bands at 15 k-points) on 16 vCPUs (Intel Xeon).", "BoltzTraP2, band interpolation and Boltzmann transport (6 atoms, 4 bands, 184 irreducible k-points): 5 s on 4 vCPUs (AMD EPYC).", "BoltzTraP2, band interpolation and search for valleys (6 atoms, 4 bands, 184 irreducible k-points): 3 s on 4 vCPUs (AMD EPYC).", "Together these used 71 vCPU-minutes."]}}